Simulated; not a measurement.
{"formula": "La4ZnAl", "space_group": "C2/m", "property": "magnetic ground state among collinear orders", "method": {"name": "r²SCAN", "program": "dft", "known_error": "On metals with no moment on V to Ni or in an f shell in our tests, it told rightly whether a magnet has a net moment or is an antiferromagnet in 4 of 7, gave moments to 7 of 18 that have no magnetic order, and made weak magnets' moments several times too large. Its competing phases and elements may have used any of our builds. Put on one zero, their energies agreed within 0.13 meV per atom in nine of ten, but about one magnetic run in fifty ended in another state."}, "notes": ["The moments are spins alone, and a site's is that within a sphere whose radius is about 0.4 of its atom's shortest bond.", "A label such as La1 counts that element's sites, in the structure's order.", "The polarisation is averaged over about 0.1 eV.", "r²SCAN can give a metal moments that are too large, or that the real one lacks, and can choose the wrong order."], "caution": "Some of these results are doubtful; see the notes after them.", "values": {"magnetic_order": "ferromagnetic", "kind_of_order_is_decided_in_this_method": true, "net_moment_μB_per_formula_unit": 2.24, "magnetisation_T": 0.14, "site_moments_μB": {"La1": 0.25, "La2": 0.24, "Zn": -0.08, "Al": -0.04}, "spin_polarisation_at_fermi_level_percent": 30, "list_of_orders": [{"order": "parallel spins", "energy_meV_per_magnetic_atom": 0}, {"order": "spins opposed in none of the La2–La2 pairs at 5.13 Å and all at 5.26 Å (0.3 μB on only half of the La)", "energy_meV_per_magnetic_atom": 6.0}, {"order": "spins opposed in none of the La1–La2 pairs at 3.46 Å, all at 3.80 Å, all of the La2–La2 pairs at 5.13 Å, all of the La1–La1 pairs at 5.20 Å and all of the La2–La2 pairs at 5.26 Å (0.2 μB on only half of the La)", "energy_meV_per_magnetic_atom": 8.6}, {"order": "spins opposed in all of the La1–La2 pairs at 3.46 Å, none at 3.80 Å, none of the La2–La2 pairs at 5.13 Å, none of the La1–La1 pairs at 5.20 Å and all of the La2–La2 pairs at 5.26 Å (0.2 μB on only half of the La)", "energy_meV_per_magnetic_atom": 16.6}]}, "structure": {"cell": {"a": 12.752, "b": 3.889, "c": 7.833, "beta": 107.84}, "sites": [["La", "4i", 0.3557, 0, 0.6829], ["La", "4i", 0.3594, 0, 0.1747], ["Zn", "2a", 0, 0, 0], ["Al", "2c", 0, 0, 0.5]], "relaxed_in": "r²SCAN", "starting_structure": "a calculated one from the Alexandria database"}, "ground_state": {"method": "r²SCAN", "program": "dft", "energy_above_hull_meV_per_atom": 32}, "notes_on_the_results": {"notes": ["By their coarse meshes of k-points, the list's energies can be several meV off.", "This is the lowest state found from 25 collinear starts. The list's distances and energies, per La, are from rougher runs with fewer k-points, on the structure relaxed from parallel spins. With the full k-points, and relaxed only where that promised a gain, the best other state lies 7.1 meV per La higher. The list leaves out further states, from +15.0 up."]}}